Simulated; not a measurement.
{"formula": "Pt2Cu2P", "space_group": "Ccc2", "property": "optical response and colour of a metal", "method": {"name": "r²SCAN", "program": "dft", "known_error": "In our tests on 21 metals, its reflectance near 633 nm missed the measured one by 4 percentage points in the median, but by 19 to 28 in copper, TiN and AuAl₂, and in an earlier test by 38 in VN."}, "notes": ["The spectrum is that of independent particles, without local fields or spin–orbit coupling. The free electrons' damping isn't calculated, but taken as 0.1 eV. The transitions between bands are smeared by 0.1 eV, and their lifetimes, which would smooth peaks and dips, are left out.", "A reflectance is a flat surface's at normal incidence, and the colour is that of its mirror reflection in daylight. They and ε are means over polarisations. The film is free-standing and has that mean ε, and the sunlight is AM1.5G. The sphere is far smaller than the wavelength, and a value for a range is a mean over photon energy.", "r²SCAN puts the filled d bands of Cu too high, so any transitions from them begin too low, in a true metal by some tenths of an eV.", "The lowest plasmon is taken as the first energy at which ε₁ rises through zero with an ε₂ under 2, or under 5 if that zero is sharp. The strongest peak of energy loss can lie far higher. Over 8 eV ε₁ often grazes zero, so the plasmon can be many eV wide, and another zero could have counted. Its energy hasn't been tested against measurement."], "structure": {"cell": {"a": 7.06, "b": 7.116, "c": 5.496}, "sites": [["Pt", "8d", 0.2069, 0.0503, 0], ["Cu", "8d", 0.0471, 0.3008, 0.3232], ["P", "4c", 0.25, 0.25, 0.6595]], "relaxed_in": "r²SCAN", "starting_structure": "a calculated one from the Alexandria database"}, "values": {"unscreened_plasma_energy_of_free_electrons_eV": 3.35, "least_unscreened_plasma_energy_over_polarisations_eV": 2.95, "polarisation_of_plasmon_and_onset": "along a", "lowest_plasmon_eV": 16.55, "interband_onset_eV": null, "reflectance_percent": {"450 nm": 47, "550 nm": 47, "633 nm": 45, "650 nm": 45}, "permittivity_at_633_nm": {"ε1": 8.9, "ε2": 17}, "interband_ε2": {"0.5 eV": 48, "0.75 eV": 34, "1 eV": 28, "1.25 eV": 21, "1.5 eV": 18, "2 eV": 17, "3 eV": 16, "5 eV": 7.6}, "colour_CIELAB": {"L*": 74, "a*": -1, "b*": 0, "C*": 1}, "sunlight_absorbed_by_an_opaque_piece_percent": 49, "daylight_through_a_10_nm_film_percent": 24, "width_of_hyperbolic_range_eV": 0.0, "absorption_of_a_small_sphere_in_water_um2_per_um3": {"400 to 700 nm": 12, "700 to 1350 nm": 6.2}, "mean_interband_ε2_from_800_to_2500_nm": 28}, "ground_state": {"method": "r²SCAN", "program": "dft", "energy_above_hull_meV_per_atom": 97, "magnetic_order": "none"}, "notes_on_the_results": {"notes": ["The free electrons' plasma energy is 3.35 eV (3.6 along a, 3.5 along b and 3.0 along c). The plasmon is given for light polarised along a, where the crystal conducts best. That polarisation's ε₁ first rises through zero at 0.78 eV, but with an ε₂ of 24 that is too damped to count as a plasmon. The lowest zero that is sharp, or has little loss, is the plasmon at 16.55 eV.", "For light polarised along a, the ε₂ of the transitions between bands is already over 1 at 0.3 eV, the lowest energy that is looked at, so no onset is given. A clear window, in which it stays under 1 just above the plasmon, is looked for only where the plasmon lies under 5 eV.", "At 633 nm, depending on the polarisation, it reflects 40% along a, 48% along b and 48% along c, a contrast of 8 points.", "The absorption of a small sphere of it in water has no strong, clear peak between 0.5 and 5 eV, but rises to 60 μm² per μm³ by 5 eV. The sphere's plasmon needs ε₁ near −3.5 and a small ε₂.", "From 4.98 eV to 7.71 eV, ε₁ is negative for one polarisation and positive for another, and that is the widest of several such stretches. But to count as hyperbolic it has to be larger in size than ε₂ in both, and no such range is 0.05 eV wide. Within that stretch it comes nearest at 5.52 eV, where ε is 0.12 + 6.1i along a, −0.93 + 7.6i along b and 0.84 + 7.4i along c."]}, "run_times": {"this_property": ["r²SCAN single point with independent-particle optics (10 atoms, 432 k-points, 144 bands, k·p interpolation between the k-points): 4.6 min on 4 vCPUs (Intel Xeon)."]}}